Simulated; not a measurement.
{"formula": "LiCm2HO3", "space_group": "Immm", "property": "magnetic ground state among collinear orders", "method": {"name": "r²SCAN", "program": "dft", "known_error": "On compounds of Ce, Yb and the actinides in our tests, it told rightly whether a magnet has a net moment or is an antiferromagnet in 29 of 41, and gave moments to 30 of 43 that have no magnetic order."}, "notes": ["The moments are spins alone, and a site's is that within a sphere whose radius is about 0.4 of its atom's shortest bond.", "The values with spin–orbit coupling rest on a further run, with no atom moved and the spins started along c. All the others leave it out.", "Nearly all the compounds of Cm from which the hull is built are copies of like elements' compounds, so a missing competing phase is likelier than usual.", "The fillings of the 5f orbitals in these states weren't compared, so some of the difference between them may not be a coupling of the spins.", "The gap in r²SCAN is typically 20 to 30% too narrow, by our tests.", "With spin–orbit coupling a gap in r²SCAN is usually too narrow, so it needn't be nearer the real one than the gap without."], "caution": "Some of these results are doubtful; see the notes after them.", "values": {"magnetic_order": "antiferromagnetic", "kind_of_order_is_decided_in_this_method": true, "net_moment_μB_per_formula_unit": 0.0, "site_moments_μB": {"Cm": [6.38, -6.38]}, "with_spin_orbit": {"sizes_of_spin_moments_μB": {"Cm": 6.19}}, "without_it_on_the_same_k_points": {"sizes_of_spin_moments_μB": {"Cm": 6.38}}, "list_of_orders": [{"order": "spins opposed in all of the Cm–Cm pairs at 3.40 Å, half at 3.47 Å, half at 3.66 Å, half at 4.86 Å, half at 5.00 Å and half at 5.04 Å", "energy_meV_per_magnetic_atom": -32}, {"order": "the ground state's order (spins opposed in all of the Cm–Cm pairs at 3.40 Å, none at 3.47 Å, none at 3.66 Å, all at 4.86 Å, all at 5.00 Å and none at 5.04 Å)", "energy_meV_per_magnetic_atom": -31}, {"order": "spins opposed in all of the Cm–Cm pairs at 3.40 Å, none at 3.47 Å, all at 3.66 Å, all at 4.86 Å, none at 5.00 Å and all at 5.04 Å", "energy_meV_per_magnetic_atom": -30}, {"order": "spins opposed in all of the Cm–Cm pairs at 3.40 Å, all at 3.47 Å, all at 3.66 Å, none at 4.86 Å, none at 5.00 Å and none at 5.04 Å", "energy_meV_per_magnetic_atom": -28}, {"order": "parallel spins", "energy_meV_per_magnetic_atom": 0}]}, "structure": {"cell": {"a": 3.463, "b": 3.664, "c": 12.486}, "sites": [["Li", "2a", 0, 0, 0], ["Cm", "4i", 0, 0, 0.3641], ["O", "2d", 0.5, 0, 0.5], ["O", "4i", 0, 0, 0.1764], ["H", "2b", 0, 0.5, 0.5]], "relaxed_in": "r²SCAN", "starting_structure": "a calculated one, made by putting other elements into a structure from the Materials Project or the Crystallography Open Database, with its cell estimated from like compounds, by learned potentials and a fit to DFT's volumes"}, "ground_state": {"method": "r²SCAN", "program": "dft", "energy_above_hull_meV_per_atom": 9}, "notes_on_the_results": {"notes": ["By their coarse meshes of k-points, the list's energies can be several meV off.", "Spins are opposed in all of the Cm–Cm pairs at 3.39 Å and in none at 3.46 Å. The spins form alternating (001) layers, 2.9 to 3.4 Å apart. The pairs that O bridges at over 140° are Cm–O–Cm at 4.85 Å (180°), all opposed; and Cm–O–Cm at 5.04 Å (157°), all parallel.", "This is the lowest state found from 11 collinear starts. The list's distances and energies, per Cm, are from rougher runs with fewer k-points, on the structure relaxed from parallel spins. With the two compared states relaxed and with the full k-points, this state lies 32 meV per Cm below parallel spins. The order that is lowest in the list has no final run to set against this one, so the pattern of the opposed spins is in doubt. The list leaves out further states, from −28 up."]}}